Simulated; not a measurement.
{"material": "amorphous Si₈₉Y₁₁ oxide", "family": "silicate glasses and oxynitrides", "design": {"base": "Si", "second": "Y", "second_percent": 11, "third": null, "third_percent": 0, "fourth": null, "fourth_percent": 0, "nitrogen": 0}, "nominal_atomic_percent": {"O": 66.04, "Si": 30.22, "Y": 3.74}, "method": "One cell of this glass, which learned potentials quenched from the melt and DFT then relaxed. One cell's values scatter about the glass's. Springs kept the hot anions from pairing. So fast a quench leaves more disorder than a real glass has, and the composition may really crystallise or unmix. VASP then calculated the cells in r²SCAN+rVV10 at one k-point, without spin. A cell counts as relaxed if no force is over 0.15 eV/Å. A learned potential proposes how the ions follow a strain or a field, and directions in which it slides are pinned. That can leave one cell's modulus a fifth too high. The moduli are Voigt's averages, an upper bound. Neighbours are counted within 1.32 times the cation's usual distance to its three nearest anions, and their means are over the cations. The mean bond length averages each kind of bond's median. The formation energy is from the elements' crystals and molecules, whose runs had their own cutoff and k-meshes, with no correction. The electrons' responses are plain r²SCAN's. The spectrum is of independent electrons on a finer mesh, with the empty bands raised by HSE06's shift. Tauc's line is fitted where α is 30,000 to 200,000 per cm, and no gap is given where it ends well below the cells' lowest transitions. The index is at 633 nm, from ε∞ in a finite field, with that spectrum's dispersion.", "check_against_measurements": {"summary": "Against measurements on dense films and bulk glasses of oxides and oxynitrides, this method's mean error, and its root-mean-square error in a change, were: density 1% low and 5% (45 cases); Young's modulus 18% low and 21% (29 cases); index 1% high and 3% (34 cases); dielectric constant κ 3% low and 37% (76 cases); Tauc gap 13% low and 23% (31 cases, and 1 with no value). Over amorphous materials of all sorts, they were 1% high and 2% for 50 bond lengths, and 1% high and 13% for 53 coordination numbers. No formation energy or thermal conductivity was compared.", "properties": {"density": {"bar": "met", "least_change_taken_as_resolved": "12%"}, "Young's modulus": {"bar": "missed, with an error in a change of 21% (23% among films), against a bar of 11% and 64% for predicting no change", "least_change_taken_as_resolved": "26%"}, "refractive index": {"bar": "missed, with an error in a change of 4.1% among films, against a bar of 3.5% and 19% for predicting no change", "least_change_taken_as_resolved": "7%"}, "dielectric constant κ": {"bar": "missed, with an error in a change of 37% (45% among films), against a bar of 15% and 90% for predicting no change", "least_change_taken_as_resolved": "57%"}, "Tauc gap": {"bar": "missed, with an error in a change of 23%, against a bar of 9% and 39% for predicting no change", "least_change_taken_as_resolved": "26%"}, "mean bond length": {"bar": "missed, with an error in a change of 2.7% among films, against a bar of 2% and 22% for predicting no change", "least_change_taken_as_resolved": "4%"}, "mean coordination number": {"bar": "missed, with an error in a change of 13% (15% among films), against a bar of 10% and 69% for predicting no change", "least_change_taken_as_resolved": "17%"}}}, "atoms_in_the_cell": {"O": 65, "Si": 31, "Y": 2}, "density_g_per_cm3": 2.681, "mean_coordination": 4.091, "mean_bond_length_angstrom": 1.667, "formation_energy_ev_per_atom": -3.013, "failures": ["It gave no elastic constants."], "structure_from_the_learned_potential": {"cubic_cell_side_angstrom": 10.903, "positions_angstrom": {"O": [[1.213, 10.498, 3.186], [6.665, 0.205, 10.482], [7.554, 8.47, 3.787], [6.015, 5.388, 10.863], [10.298, 1.117, 2.809], [8.306, 6.707, 0.623], [8.51, 0.589, 8.654], [3.262, 10.203, 5.308], [7.177, 2.42, 4.432], [2.739, 0.411, 10.081], [8.344, 4.653, 5.081], [2.345, 3.879, 7.681], [2.657, 3.817, 5.206], [8.48, 8.261, 6.108], [0.61, 9.962, 5.752], [9.775, 5.979, 6.832], [2.816, 8.151, 3.057], [3.635, 4.291, 9.865], [6.85, 9.451, 8.368], [10.678, 5.963, 1.75], [10.057, 8.254, 8.228], [9.356, 3.027, 9.014], [5.406, 1.305, 1.639], [3.666, 6.546, 0.344], [4.24, 5.764, 3.483], [6.918, 9.976, 1.834], [1.662, 6.072, 3.721], [1.007, 3.499, 9.849], [6.152, 7.387, 1.811], [3.583, 7.25, 5.439], [5.008, 9.065, 3.428], [5.148, 7.372, 7.755], [8.934, 3.485, 2.826], [8.035, 1.388, 1.493], [9.927, 5.134, 10.288], [6.701, 2.506, 8.458], [0.257, 8.238, 2.897], [10.051, 2.789, 0.649], [1.191, 2.728, 3.244], [8.4, 0.141, 4.967], [1.705, 5.984, 9.128], [6.533, 4.603, 3.091], [5.106, 0.597, 4.113], [1.461, 1.495, 5.458], [1.914, 9.364, 0.929], [4.554, 3.005, 3.598], [4.757, 0.599, 8.467], [7.723, 6.968, 8.229], [4.519, 5.122, 6.577], [2.964, 1.128, 2.543], [8.758, 9.475, 10.215], [0.037, 3.94, 5.354], [10.646, 7.668, 10.711], [3.46, 9.13, 8.927], [6.255, 6.864, 5.494], [10.099, 6.311, 4.323], [5.905, 9.4, 5.714], [6.231, 7.841, 10.196], [8.621, 2.231, 6.632], [6.386, 0.938, 6.463], [4.359, 4.189, 1.433], [2.308, 0.188, 7.533], [0.987, 0.956, 0.948], [0.469, 9.971, 9.853], [4.463, 2.606, 6.844]], "Si": [[1.648, 9.089, 2.527], [9.839, 5.135, 5.433], [1.302, 3.005, 4.845], [1.898, 10.886, 5.992], [7.722, 3.81, 3.85], [2.15, 4.456, 9.171], [4.459, 1.525, 2.952], [4.764, 10.056, 4.722], [9.041, 7.328, 7.352], [6.726, 0.529, 1.158], [4.853, 6.664, 6.316], [10.332, 3.572, 10.179], [6.379, 8.724, 2.659], [7.642, 10.39, 9.431], [7.663, 1.394, 5.585], [9.854, 6.343, 0.403], [3.367, 10.702, 8.694], [9.358, 2.174, 1.967], [6.697, 6.778, 0.417], [3.507, 3.86, 6.582], [10.163, 8.887, 9.717], [4.923, 4.411, 2.915], [6.422, 7.901, 8.606], [5.543, 1.701, 7.602], [0.239, 6.584, 3.157], [4.384, 5.134, 0.129], [7.039, 8.281, 5.325], [8.293, 2.14, 8.214], [3.11, 6.8, 3.937], [1.51, 10.722, 10.886], [1.267, 1.211, 2.555]], "Y": [[2.396, 7.704, 10.077], [10.037, 10.043, 4.256]]}}, "structure_relaxed_by_dft": {"cubic_cell_side_angstrom": 10.895, "positions_angstrom": {"O": [[1.218, 10.49, 3.187], [6.671, 0.226, 10.469], [7.543, 8.446, 3.774], [6.011, 5.383, 10.838], [10.298, 1.12, 2.813], [8.3, 6.706, 0.623], [8.524, 0.587, 8.642], [3.257, 10.196, 5.319], [7.167, 2.415, 4.424], [2.748, 0.425, 10.082], [8.326, 4.651, 5.092], [2.353, 3.832, 7.681], [2.652, 3.82, 5.201], [8.476, 8.248, 6.102], [0.608, 9.95, 5.762], [9.773, 5.974, 6.841], [2.811, 8.141, 3.057], [3.638, 4.276, 9.86], [6.851, 9.453, 8.362], [10.667, 5.951, 1.752], [10.05, 8.256, 8.224], [9.374, 3.027, 8.984], [5.404, 1.313, 1.641], [3.659, 6.548, 0.332], [4.24, 5.765, 3.505], [6.882, 9.955, 1.816], [1.651, 6.068, 3.731], [1.016, 3.491, 9.857], [6.132, 7.363, 1.813], [3.568, 7.253, 5.454], [4.995, 9.048, 3.438], [5.137, 7.374, 7.765], [8.932, 3.486, 2.832], [8.031, 1.37, 1.52], [9.925, 5.13, 10.278], [6.72, 2.509, 8.432], [0.256, 8.231, 2.886], [10.029, 2.781, 0.639], [1.187, 2.741, 3.234], [8.373, 0.118, 4.929], [1.722, 5.97, 9.095], [6.528, 4.603, 3.087], [5.094, 0.595, 4.113], [1.453, 1.493, 5.439], [1.922, 9.363, 0.925], [4.546, 3.008, 3.601], [4.758, 0.615, 8.459], [7.715, 6.969, 8.233], [4.501, 5.124, 6.592], [2.957, 1.129, 2.541], [8.756, 9.474, 10.222], [0.031, 3.94, 5.351], [10.643, 7.662, 10.705], [3.456, 9.141, 8.911], [6.245, 6.857, 5.503], [10.074, 6.313, 4.323], [5.906, 9.392, 5.712], [6.228, 7.849, 10.2], [8.637, 2.203, 6.603], [6.393, 0.922, 6.458], [4.352, 4.206, 1.438], [2.304, 0.226, 7.535], [0.977, 0.954, 0.947], [0.475, 9.966, 9.843], [4.486, 2.606, 6.806]], "Si": [[1.65, 9.083, 2.52], [9.824, 5.135, 5.438], [1.296, 3.01, 4.836], [1.893, 10.886, 5.997], [7.715, 3.81, 3.852], [2.156, 4.436, 9.16], [4.453, 1.528, 2.951], [4.759, 10.048, 4.728], [9.033, 7.323, 7.353], [6.718, 0.528, 1.159], [4.842, 6.663, 6.324], [10.33, 3.566, 10.167], [6.359, 8.705, 2.655], [7.647, 10.389, 9.424], [7.659, 1.378, 5.564], [9.848, 6.337, 0.404], [3.367, 10.716, 8.688], [9.35, 2.173, 1.968], [6.69, 6.771, 0.418], [3.508, 3.848, 6.572], [10.159, 8.884, 9.713], [4.917, 4.416, 2.922], [6.415, 7.906, 8.609], [5.553, 1.703, 7.587], [0.229, 6.579, 3.161], [4.381, 5.133, 0.123], [7.037, 8.271, 5.315], [8.311, 2.136, 8.19], [3.1, 6.796, 3.949], [1.516, 10.72, 10.877], [1.26, 1.215, 2.555]], "Y": [[2.396, 7.696, 10.041], [10.042, 10.035, 4.26]]}}, "run_times": ["melt and quench on the learned potential PET-MAD-S 1.6 (with VASP's single points, to correct its pressure), 6 runs (98 to 103 atoms): 5,059 to 6,545 s each on 4 vCPUs (AMD EPYC).", "r²SCAN+rVV10 relaxation in VASP, 6 runs (98 to 103 atoms): 278 to 855 s each on 16 vCPUs (AMD EPYC, Intel Xeon).", "r²SCAN response to a field in VASP, 4 runs (100 to 103 atoms): 1,241 to 1,868 s each on 16 vCPUs (AMD EPYC, Intel Xeon).", "r²SCAN+rVV10 force constants in VASP, 4 runs (100 to 103 atoms): 629 to 836 s each on 16 vCPUs (AMD EPYC, Intel Xeon).", "r²SCAN+rVV10 elastic constants in VASP, 5 runs (98 to 103 atoms): 740 to 3,076 s each on 16 vCPUs (AMD EPYC, Intel Xeon).", "HSE06 levels in VASP, 4 runs (100 to 103 atoms): 157 to 246 s each on 16 vCPUs (AMD EPYC, Intel Xeon).", "r²SCAN optical spectrum in VASP, 4 runs (100 to 103 atoms): 540 to 932 s each on 16 vCPUs (AMD EPYC).", "r²SCAN response to a field in VASP (again, by damped steps, as the Born charges had missed their sum rule) (100 atoms): 1,736 s on 16 vCPUs (Intel Xeon).", "r²SCAN+rVV10 elastic constants in VASP, with no result: 735 s on 16 vCPUs (Intel Xeon)."]}